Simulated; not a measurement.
{"formula": "CaPS4", "space_group": "P-1", "property": "lattice thermal conductivity", "of": {"temperature_K": 300}, "method": {"name": "harmonic phonons by finite displacements in r²SCAN+rVV10", "program": "Our DFT code for the forces and phonopy 4.13 for the interpolation, with our own scripts for the force constants and sums", "known_error": "In our tests of r²SCAN, 11 of 136 crystals with a measured structure had an imaginary mode, and in 7 crystals whose lowest mode was at 20i to 73i cm⁻¹, VASP's lay within 9 cm⁻¹ of it."}, "notes": ["Wavevectors q are in the reciprocal axes of the conventional cell.", "The remaining notes are on the crystal's structure and ground state.", "The gap in r²SCAN+rVV10 is typically 20 to 30% too narrow, by our tests."], "caution": "Some of these results are doubtful; see the notes after them.", "structure": {"cell": {"a": 6.355, "b": 6.76, "c": 7.559, "alpha": 95.67, "beta": 90.94, "gamma": 112.09}, "sites": [["Ca", "2i", 0.017, 0.2413, 0.3441], ["P", "2i", 0.1547, 0.824, 0.2344], ["S", "2i", 0.1424, 0.6367, 0.9807], ["S", "2i", 0.166, 0.2133, 0.7016], ["S", "2i", 0.2917, 0.6925, 0.4119], ["S", "2i", 0.3504, 0.1186, 0.1847]], "relaxed_in": "r²SCAN+rVV10", "starting_structure": "a calculated one from the Alexandria database"}, "values": {"conductivity_W_per_m_K": null}, "ground_state": {"method": "r²SCAN+rVV10", "program": "our DFT code", "energy_above_hull_meV_per_atom": 85, "magnetic_order": "none"}, "notes_on_the_results": {"notes": ["No conductivity was calculated, since the Boltzmann equation needs every phonon to be real.", "There are imaginary modes at 2 of the 8 wavevectors that were calculated. The lowest calculated mode is 24i cm⁻¹ at q = (1/2, 1/2, 1/2). It has 53% of its kinetic energy on S and 44% on Ca. Ca moves furthest. So the crystal would probably distort at 0 K, unless zero-point motion prevents it. Heat can make such a structure stable, which harmonic phonons can't show.", "The remaining notes are on the crystal's structure and ground state.", "The crystal's relaxation moved far from the starting structure."]}, "run_times": {"this_property": ["Our DFT code, r²SCAN+rVV10 single point, 163 runs: from 6 s (12 atoms, 64 k-points) to 16 s (24 atoms, 32 k-points) on 16 vCPUs (AMD EPYC), summing to 30 min.", "Our DFT code, r²SCAN DFPT permittivity and Born charges with their ground state (12 atoms, 60 k-points, further k-points of its own for the field's response): 17 s on 16 vCPUs (AMD EPYC).", "phonopy, phonon spectrum and thermal properties from given force constants (12 atoms): 4 s on 4 vCPUs (AMD EPYC).", "phonopy, phonon density of states from given force constants (12 atoms): 2 s on 4 vCPUs (AMD EPYC).", "Together these used 8.0 vCPU-hours."]}}